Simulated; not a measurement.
{"step": "Al(CH3)Cl2* → AlCl2* + CH3*", "face": "D0₂₃-ZrAl₃(110)", "about": "Part of a network of reactions for the thermal atomic layer deposition of ZrAl3 on itself. The slab was cut from the crystal at rev-vdW-DF2's lattice (a = 4.007, c = 17.296 Å), and is 8.6 Å thick, with its lowest 57% of atoms held and Al outermost. In rev-vdW-DF2 it had the lowest surface energy of 26 endings of 5 low-index faces that aren't polar, each in its smallest cell, at chemical potentials midway between those of the film's equilibria with its two neighbouring solids. In rev-vdW-DF2's tests of this slab with Cl, CO and an adatom, a finer k-mesh than the energies' moved an energy of adsorption by up to 0.03 eV (1.9%), a wider cell (where the site was the same) by 0.01 eV (0.7%), and more held layers by 0.05 eV (3.6%), where the percentages are of those energies' mean size. The film is taken to be this form of the crystal, though it may grow in another, or be amorphous.", "method": "Plane-wave PAW DFT in our DFT code. rev-vdW-DF2 made the structures and vibrations, from starts that learned potentials proposed, and r²SCAN+rVV10, optB88-vdW and RPBE are single points on those structures. optB88-vdW is close kin to rev-vdW-DF2, so their agreement shows little, and RPBE has no dispersion, so it binds large fragments too weakly. A star marks what is adsorbed. Each fragment is alone in its cell on a clean face, where a film that grows is crowded and rough. Energies are electronic, with no zero-point energy unless they say so. The slab is Al66Zr18, with its lowest 48 atoms held, in a cell of 1.47 nm² by 25 Å, with a dipole correction. Its k-mesh is 2×2 shifted for structures and 3×3 shifted for energies, which are extrapolated from a Gaussian smearing of 0.2 eV. Each energy had a search for lower electronic states. rev-vdW-DF2's also tested for a magnet, and the other methods have spin only where it found one. Wavenumbers are with the slab held still, so by the reduced mass the stretch of a bond to one of its atoms is too low, by up to about half where that atom is much the lighter. Reactants and products are each at their lowest found, and apart, from runs that aren't among those timed here. Free molecules and solids were relaxed in rev-vdW-DF2 too, in cells and meshes of their own, and each method has one cutoff for them and the slab. Atoms count as bonded within 1.22 times the sum of their covalent radii plus 0.1 Å, and hollows of different stacking aren't told apart.", "search": "The learned potential PET-MAD began 18 scans and 40 guesses with the bonds half made, and refined the lowest, which it also tried at 24 other places. Another learned potential climbed from 32 copies of the lowest tops. DFT tried 3 of the lowest paths, and a lower one may exist. Moves between sites and conformers are taken to be faster than the step. One calculator jumped between all these structures, which is the likely cause of any warning on its trajectory's energy.", "known_errors": ["Against 15 barriers of small molecules on Ru, Rh, Ir and NiAl, derived from measurements (three are those of functionals that match molecular beams, one of them RPBE), the mean absolute error was 0.41 eV (46% of the mean size) in rev-vdW-DF2, 0.50 (55%) in r²SCAN+rVV10, 0.35 (39%) in optB88-vdW and 0.16 (18%) in RPBE. On average rev-vdW-DF2 put the 7 from the gas 0.56 eV (77%) too low, the 5 splittings on the surface 0.29 eV (31%) too low and the 3 recombinations 0.28 eV (22%) too high. In rev-vdW-DF2, 29 differences between them of over 0.2 eV (0.87 on average) were 58% off, and 86% had the right sign. So rev-vdW-DF2 missed our pass mark (0.2 eV and 25%, with differences under 50% off and 85% right in sign). RPBE met it. Trends between faces are barely tested. No measured case had a halogen, a precursor or a large ligand, or was on Mo or a silicide.", "In all 26 whole reactions that were checked against tabulated enthalpies (of metal halides, carbonyls and RuO₄), all four methods put the way from the gaseous precursor to the film too far uphill, by a mean 1.6 to 1.9 eV a molecule (47% to 57% of the mean size). Their spread doesn't show this error, and how it's shared among the steps is unknown.", "A random 162 steps were searched again on PET-MAD alone, about three times as hard and from another seed. In rev-vdW-DF2 its top was over 0.1 eV lower (about 14% of a typical barrier) in 24, and that much higher in 11. Only 10 of the lower ones were converged saddles that lead to the products, and those were at most 0.5 eV lower.", "As a test of the program alone, VASP made r²SCAN+rVV10 single points on the same structures for 1099 steps of smaller fragments without spin. Its barriers differed from our DFT code's by a mean 0.004 eV (0.6% of their mean size), and by at most 0.03."], "outcome": "The top is a saddle that was converged on DFT's forces, with a negative curvature along its mode. DFT relaxations from its two sides gave the structures before and after it. Those could stop at 0.05 eV/Å, so either may be a shelf and no true minimum.", "top_above_the_reactants_eV": {"rev-vdW-DF2": 0.32, "r²SCAN+rVV10": 0.3, "optB88-vdW": 0.34, "RPBE": 0.34, "range": "0.04 eV, 12% of their mean size (0.04 eV without RPBE)"}, "top_above_the_free_molecule_eV": {"rev-vdW-DF2": -1.61, "r²SCAN+rVV10": -1.74, "optB88-vdW": -1.57, "RPBE": -0.76, "range": "0.98 eV, 69% of their mean size (0.17 eV without RPBE)", "signs": "agree"}, "reaction_energy_eV": {"rev-vdW-DF2": 0.34, "r²SCAN+rVV10": 0.4, "optB88-vdW": 0.34, "RPBE": 0.23, "range": "0.17 eV, 52% of their mean size (0.06 eV without RPBE)", "signs": "agree"}, "rates": {"about": "By transition-state theory, at kT/h over the highest in free energy of the top and the two sides, with no tunnelling, diffusion or count of equivalent paths. Where two fragments meet, a constant is per site, and is to be multiplied by both coverages. The adsorbate's atoms vibrate harmonically on a rigid slab, with imaginary modes and those under 50 cm⁻¹ raised to that, which understates the entropy of what is loosely bound.", "°C": [200, 300, 400], "forward": {"rev-vdW-DF2_zero_point_change_to_the_top_eV": -0.01, "rev-vdW-DF2_prefactor_over_the_top_at_300_°C_per_s": "1.6e+12", "log10_rate_constant_per_s": {"rev-vdW-DF2": [8.9, 9.5, 9.9], "r²SCAN+rVV10": [9.1, 9.6, 10.0], "optB88-vdW": [8.7, 9.3, 9.7], "RPBE": [8.6, 9.3, 9.7], "range": [0.5, 0.3, 0.3], "range_without_RPBE": [0.4, 0.3, 0.3]}}, "backward": {"rev-vdW-DF2_zero_point_change_to_the_top_eV": 0.0, "rev-vdW-DF2_prefactor_over_the_top_at_300_°C_per_s": "3.9e+11", "log10_rate_constant_per_s": {"rev-vdW-DF2": [11.7, 11.7, 11.7], "r²SCAN+rVV10": [12.6, 12.5, 12.3], "optB88-vdW": [11.6, 11.6, 11.6], "RPBE": [10.4, 10.6, 10.7], "range": [2.2, 1.9, 1.6], "range_without_RPBE": [1.0, 0.9, 0.7]}}, "from_the_gas": {"about": "Of an ideal gas that is trapped at every collision, and then either leaves or takes this step, on 15 sites a nm².", "collisions_per_site_and_s_at_10_Pa": [7600.0, 6900.0, 6400.0], "log10_chance_per_collision": {"rev-vdW-DF2": [0.0, 0.0, 0.0], "r²SCAN+rVV10": [0.0, 0.0, 0.0], "optB88-vdW": [0.0, 0.0, 0.0], "RPBE": [0.0, 0.0, -0.1], "range": [0.0, 0.0, 0.1], "range_without_RPBE": [0.0, 0.0, 0.0]}}}, "in_rev-vdW-DF2": {"apart": {"Al(CH3)Cl2*": "Al to 4 Al and 1 Zr; Cl to 1 Al (×2)", "AlCl2*": "Al to 4 Al and 1 Zr; Cl to 1 Al", "CH3*": "C to 1 Al"}, "along_the_path": {"before": {"eV_against_the_top_on_the_structures_mesh": -0.02, "parting_Al1–C2_Å": 2.19, "bonded": "Al to 3 Al and 1 Zr; C to 1 Al; Cl to 1 Al (×2)"}, "top": {"eV_against_the_top_on_the_structures_mesh": 0.0, "parting_Al1–C2_Å": 2.47, "bonded": "Al to 3 Al and 1 Zr; C to 1 Al; Cl to 1 Al"}, "after": {"eV_against_the_top_on_the_structures_mesh": -0.08, "parting_Al1–C2_Å": 3.29, "bonded": "Al to 4 Al and 1 Zr; C to 1 Al; Cl to 1 Al"}}, "at_the_top": {"bonds_to_the_slab_Å": {"Al1–Al(s)": [2.69, 2.98, 3.0], "Al1–Zr(s)": [2.8], "C2–Al(s)": [2.09], "Cl6–Al(s)": [2.46]}, "own_bonds_Å": {"Al1–C2": 2.47, "C2–H3": 1.1, "C2–H4": 1.1, "C2–H5": 1.11, "Al1–Cl6": 2.3, "Al1–Cl7": 2.17}, "bader_charge_e": -1.28, "bader_charges_e": {"Al1": 1.18, "C2": -0.83, "H3": 0.03, "H4": 0.01, "H5": 0.02, "Cl6": -0.87, "Cl7": -0.82}, "work_function_eV": {"clean": 4.21, "with_it": 4.5}, "d_band_centre_of_the_bonded_atoms_when_clean_eV": 1.24, "largest_move_of_a_slab_atom_Å": 0.2, "wavenumbers_cm-1": "65i 38 67 76 105 144 156 162 184 220 350 399 444 548 643 1197 1381 1404 2900 2946 3008", "structure_Å": "Al1 0.00 0.00 1.31; C2 -2.28 0.16 2.24; H3 -3.14 0.81 2.50; H4 -2.56 -0.88 2.46; H5 -1.52 0.47 2.98; Cl6 0.30 -2.09 2.21; Cl7 0.97 1.31 2.75; Zr(s) 0.08 0.12 -1.49; Al(s) -0.41 2.62 -0.05; Al(s) -2.37 0.58 0.19; Al(s) 0.64 -2.51 -0.19"}}, "notes": ["No barrier was sought between the gas and its adsorbed state.", "In r²SCAN+rVV10 the top lies below the reactants or the products, so the barrier is only the rise to the higher of those."], "run_times": ["a search for a fragment's poses with the learned potential PET-MAD (91 atoms): 528 s on 16 vCPUs (AMD EPYC).", "a search for a step's saddles with the learned potential PET-MAD (91 atoms): 1,414 s on 16 vCPUs (Intel Xeon).", "rev-vdW-DF2 search for a saddle and its ends in our DFT code, with the learned potential PET-MAD choosing the steps (91 atoms): 969 s on 16 vCPUs (Intel Xeon).", "rev-vdW-DF2 relaxation of a slab in our DFT code (84 atoms): 34 s on 16 vCPUs (Intel Xeon).", "rev-vdW-DF2 single point on a slab in our DFT code, with a search for lower electronic states, 3 runs (84 to 91 atoms): 63 to 321 s each on 16 vCPUs (AMD EPYC, Intel Xeon).", "r²SCAN+rVV10 single point on a slab in our DFT code, with a search for lower electronic states, 2 runs (84 to 91 atoms): 99 to 182 s each on 16 vCPUs (AMD EPYC, Intel Xeon).", "optB88-vdW single point on a slab in our DFT code, with a search for lower electronic states, 2 runs (84 to 91 atoms): 56 to 84 s each on 16 vCPUs (AMD EPYC).", "RPBE single point on a slab in our DFT code, with a search for lower electronic states, 2 runs (84 to 91 atoms): 31 to 47 s each on 16 vCPUs (AMD EPYC, Intel Xeon).", "searches for saddles and their ends with a learned potential, and not DFT (91 atoms): 36 s on one shared H100.", "rev-vdW-DF2 force constants of an adsorbate by finite differences in our DFT code, 2 runs (91 atoms): 245 to 508 s each on 16 vCPUs (AMD EPYC, Intel Xeon)."]}